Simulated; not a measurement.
{"formula": "NdRh2Ge2", "space_group": "I4/mmm", "property": "plasma frequency and Fermi velocity", "method": {"name": "r²SCAN", "program": "Our DFT code and BoltzTraP2 26.3.1", "known_error": "In our tests on 28 metals, its plasma frequencies missed the measured ones by 13% in the median and were mostly too high, most of all in the magnets Fe and FeSn, at 1.7 and 2.6 times the measured."}, "notes": ["BoltzTraP2 interpolated the bands from 210 irreducible k-points. The sums over the Fermi surface are at 300 K, without spin–orbit coupling. The plasma frequency is Drude's, unscreened. All electrons are taken to have one mean free path λ, which isn't calculated. Correlations that make electrons heavier are left out.", "The remaining notes are on the crystal's structure and ground state.", "Nd is calculated as trivalent, with its 4f electrons held in the core, so their moment and levels are left out. Its PAW file is pslibrary's, regenerated with an added f projector that was set by agreement with VASP."], "caution": "The crystal's structure or ground state is in some doubt; see the notes after the results.", "values": {"plasma_frequency_eV": 4.04, "rms_fermi_velocity_1e5_m_per_s": 4.39, "resistivity_times_mean_free_path_1e-16_ohm_m2": 15.9, "lowest_plasma_frequency_eV": 3.38, "highest_plasma_frequency_eV": 5.11, "resistivity_times_mean_free_path_along_best_axis_1e-16_ohm_m2": 11.1, "resistivity_times_mean_free_path_along_worst_axis_1e-16_ohm_m2": 20.3}, "structure": {"cell": {"a": 4.153, "c": 10.475}, "sites": [["Nd", "2a", 0, 0, 0], ["Rh", "4d", 0, 0.5, 0.25], ["Ge", "4e", 0, 0, 0.375]], "relaxed_in": "r²SCAN", "starting_structure": "a measured one from the Crystallography Open Database"}, "ground_state": {"method": "r²SCAN", "program": "our DFT code", "energy_above_hull_meV_per_atom": 0, "magnetic_order_without_4f_moments": "none"}, "notes_on_the_results": {"notes": ["The plasma frequency is 3.38 eV in the ab plane and 5.11 along c, with a root mean square of 4.04. On their own k-mesh, these sums have 0.58 states per eV and atom at the Fermi level.", "The resistivity times λ is 20.3 × 10⁻¹⁶ Ω m² in the ab plane and 11.1 along c, with a harmonic mean of 15.9.", "The remaining notes are on the crystal's structure and ground state.", "Learned potentials relaxed some other structures of this formula and put them higher, and DFT didn't calculate them, so one may still be lower."]}, "run_times": {"this_property": ["Our DFT code, r²SCAN single point with band energies, 3 runs (5 atoms, 512 k-points): from 14 s (bands at 89 k-points) to 20 s (bands at 210 k-points) on 4 vCPUs (AMD EPYC), summing to 53 s.", "BoltzTraP2, band interpolation and Boltzmann transport, 2 runs (5 atoms, 6 bands): 6 s (89 irreducible k-points) and 8 s (210 irreducible k-points) on 4 vCPUs (Intel Xeon).", "Together these used 4.5 vCPU-minutes."]}}